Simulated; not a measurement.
{"formula": "TlNbB2O6", "space_group": "Pna2_1", "property": "Bader charges", "method": {"name": "r²SCAN, with Bader's analysis of the density", "program": "our DFT code", "known_error": "In our tests on over 100 crystals, our DFT code's and VASP's mean charges of an element differed by 0.01 e in the median, and by about 0.3 e at most, in perchlorates, where our DFT code's match a calculation with all the electrons."}, "notes": ["Sites are numbered by element in the order of the structure's list, and are given only where an element's atoms differ by 0.05 e or more.", "A Bader charge is not an oxidation state: in a salt it's usually smaller, and in an alloy it also counts how the atoms share the space.", "Our own script averages the atoms' charges, and gives any maximum of the density on a bond between two like atoms of a non-metal or metalloid to those atoms.", "The values leave out spin–orbit coupling.", "The remaining notes are on the crystal's structure and ground state.", "In a wide-gap oxide of Ti, V, Nb, Ta, Mo or W, the gap in r²SCAN is typically 0 to 15% below the measured edge of absorption, by our tests.", "With spin–orbit coupling a gap in r²SCAN is usually too narrow, so it needn't be nearer the real one than the gap without."], "caution": "The crystal's structure or ground state is in some doubt; see the notes after the results.", "structure": {"cell": {"a": 7.796, "b": 7.427, "c": 9.462}, "sites": [["Tl", "4a", -0.0071, 0.236, 0], ["Nb", "4a", 0.1622, 0.2613, 0.3869], ["B", "4a", 0.2128, 0.9212, 0.1742], ["B", "4a", 0.2361, 0.0925, 0.6769], ["O", "4a", 0.0633, 0.692, 0.8874], ["O", "4a", 0.1479, 0.0607, 0.2508], ["O", "4a", 0.1551, 0.0896, 0.5504], ["O", "4a", 0.2149, 0.7534, 0.2411], ["O", "4a", 0.2278, 0.4374, 0.2447], ["O", "4a", 0.2321, 0.4423, 0.5394]], "relaxed_in": "r²SCAN", "starting_structure": "a measured one from the Crystallography Open Database"}, "values": {"mean_charges_e": {"Tl": 0.85, "Nb": 2.93, "B": 2.43, "O": -1.44}, "charges_of_unlike_sites_e": {"O1": -1.12, "O2": -1.46, "O3": -1.47, "O4": -1.63, "O5": -1.46, "O6": -1.48}, "mean_basin_volumes_Å3": {"Tl": 30.0, "Nb": 9.1, "B": 1.6, "O": 15.8}}, "ground_state": {"method": "r²SCAN", "program": "our DFT code", "energy_above_hull_meV_per_atom": 0, "magnetic_order": "none"}, "notes_on_the_results": {"notes": ["The remaining notes are on the crystal's structure and ground state.", "The ground state's band edges weren't searched for again with spin–orbit coupling, so its gap with that may be too wide."]}, "run_times": {"this_property": ["Our DFT code, r²SCAN single point with Bader charges (40 atoms, 72 k-points): 41 s on 16 vCPUs (AMD EPYC)."]}}